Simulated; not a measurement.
{"formula": "NaTlUS3", "space_group": "P2_1/m", "property": "Bader charges", "method": {"name": "r²SCAN+rVV10, with Bader's analysis of the density", "program": "our DFT code", "known_error": "In our tests on over 100 crystals, our DFT code's and VASP's mean charges of an element differed by 0.01 e in the median, and by about 0.3 e at most, in perchlorates, where our DFT code's match a calculation with all the electrons."}, "notes": ["Sites are numbered by element in the order of the structure's list, and are given only where an element's atoms differ by 0.05 e or more.", "A Bader charge is not an oxidation state: in a salt it's usually smaller, and in an alloy it also counts how the atoms share the space.", "Our own script averages the atoms' charges, and gives any maximum of the density on a bond between two like atoms of a non-metal or metalloid to those atoms.", "Electrons between the atoms, as in an electride, count as an atom's unless the density has a maximum there.", "The values leave out spin–orbit coupling.", "The remaining notes are on the crystal's structure and ground state.", "A partly filled 5f shell has several states in r²SCAN, and a calculation can end in one that is up to 0.1 eV per atom above the lowest, with another gap and another ranking of the magnetic orders.", "The ground state's moments on uranium are the spins alone, without the orbital moments that spin–orbit coupling brings. The real moments on uranium, and their order, may be quite different, or they may vanish.", "r²SCAN puts the filled 5f levels of uranium too high and the empty ones too low, which can close a gap, and then makes its magnetic order unreliable.", "r²SCAN+rVV10 can give a metal moments that are too large, or that the real one lacks, and can choose the wrong order."], "caution": "The crystal's structure or ground state is in some doubt; see the notes after the results.", "structure": {"cell": {"a": 7.705, "b": 4.06, "c": 9.637, "beta": 93.83}, "sites": [["Na", "2e", 0.235, 0.25, 0.4859], ["Tl", "2e", 0.9438, 0.25, 0.838], ["U", "2e", 0.5773, 0.25, 0.1869], ["S", "2e", 0.3145, 0.25, 0.9807], ["S", "2e", 0.5682, 0.25, 0.6754], ["S", "2e", 0.8767, 0.25, 0.3325]], "relaxed_in": "r²SCAN+rVV10", "starting_structure": "a calculated one from the Alexandria database"}, "values": {"mean_charges_e": {"Na": 0.87, "Tl": 0.56, "U": 2.09, "S": -1.17}, "charges_of_unlike_sites_e": {"S1": -1.11, "S2": -1.22, "S3": -1.18}, "mean_basin_volumes_Å3": {"Na": 9.8, "Tl": 29.0, "U": 19.9, "S": 30.6}}, "ground_state": {"method": "r²SCAN+rVV10", "program": "our DFT code", "energy_above_hull_meV_per_atom": 41, "magnetic_order": "ferromagnetic", "kind_of_order_is_decided_in_this_method": false}, "notes_on_the_results": {"notes": ["The remaining notes are on the crystal's structure and ground state.", "The magnetic order is undecided, since the lowest states are too close to rank with confidence.", "Spin–orbit coupling takes the ground state's density of states at the Fermi level from 0.33 to 0.45 per eV per atom."]}, "run_times": {"this_property": ["Our DFT code, r²SCAN+rVV10 single point with Bader charges (12 atoms, 336 k-points, spin-polarised): 2.9 min on 16 vCPUs (Intel Xeon)."]}}